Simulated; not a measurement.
{"formula": "SrLa2Ru", "space_group": "P-3m1", "property": "Mössbauer parameters", "of": {"nucleus": "99Ru"}, "method": {"name": "r²SCAN", "program": "dft", "known_error": "These runs use the DFT code's usual PAW data, as the ground state did."}, "notes": ["The parameters are for atoms at rest. Velocities are for the γ ray of 89.4 keV. The coupling is eQVzz, for the excited level's tabulated quadrupole moment Q of +231 mb (Stone, IAEA, INDC(NDS)-0833, 2021).", "The hyperfine field rests on the calculated magnetic order, leaves out its orbital and dipolar parts, which can be as large, and isn't given as a value. In our tests on two oxides, with parallel spins, it was 0.9 and 2.9 times the measured one.", "The isomer shift is against Ru metal, from the density at the nucleus by a straight line that is fitted to the measured shifts of 11 sites. Four of those are complex ions, which we calculated in salts of our own choice. We haven't compared this nucleus's calculated couplings with measured ones.", "The gradients are those of the magnetic state, whose order, uneven filling of the orbitals or slight distortion can give a site a gradient or an asymmetry that the structure's symmetry forbids."], "caution": "The crystal's structure or ground state is in some doubt; see the notes after the results.", "structure": {"cell": {"a": 4.227, "c": 9.817}, "sites": [["Sr", "1a", 0, 0, 0], ["La", "2d", "1/3", "2/3", 0.3517], ["Ru", "1b", 0, 0, 0.5]], "relaxed_in": "r²SCAN", "starting_structure": "a calculated one from the Alexandria database"}, "values": {"sites": {"Ru": {"isomer_shift_mm_per_s": 0.32, "quadrupole_coupling_mm_per_s": -0.3, "Vzz_1e21_V_per_m2": -3.9, "asymmetry": 0, "Vzz_axis": "along c", "contact_hyperfine_field_T": null}}}, "ground_state": {"method": "r²SCAN", "program": "dft", "energy_above_hull_meV_per_atom": null, "magnetic_order": "ferromagnetic"}, "notes_on_the_results": {"notes": ["At Ru the calculation gives a contact hyperfine field of +0.8 T, counted as positive along the crystal's net spin moment.", "By Löwdin's projections in the DFT code, Ru's d orbitals hold 7.63 electrons, and dxy + dx²−y² − (dxz + dyz)/2 − dz² is 0.00, with z along the axis of Vzz. These counts move charge from anions to cations, so they compare only between sites with like neighbours, and to about 0.03 electron. A positive imbalance makes Vzz more positive, but uneven p orbitals, which aren't counted, often outweigh it.", "The remaining notes are on the crystal's structure and ground state.", "DFT often gives a metal weak moments that the real one lacks, so this one's may not be real.", "We don't give the energy above the hull, which is in doubt."]}, "run_times": {"this_property": ["r²SCAN single point with electric field gradients (4 atoms, 6,561 k-points, spin-polarised): 4.1 min on 16 vCPUs (Intel Xeon).", "r²SCAN single point with electric field gradients on a coarser k-mesh as a check (4 atoms, 3,087 k-points, spin-polarised): 8.2 min on 4 vCPUs (Intel Xeon).", "r²SCAN single point, 2 runs (4 atoms, 1,701 k-points, spin-polarised): 46 to 47 s each on 16 vCPUs (AMD EPYC).", "Together these used 2.1 vCPU-hours."]}}